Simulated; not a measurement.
{"formula": "Ba2TbNbO6", "space_group": "I4/m", "property": "the electronic and static permittivities, Born charges and optical vibrations at Γ", "method": {"name": "the dielectric response, starting from the crystal as relaxed in PBE+D3", "program": "our DFT code", "run_in": "PBE+D3", "as_run": ["Our DFT code calculated the response to a field and the vibrations at Γ by perturbation theory in PBE+D3, for the relaxed crystal."], "by_quantity": ["birefringence: PBE+D3, of the electrons alone, at long wavelengths; in size", "refractive index: PBE+D3, of the electrons alone, at long wavelengths"], "in_general": "Perturbation theory gives the electronic permittivity and, except in most magnets, the Born charges. Where it can't take the ground state's functional, another stands in. Harmonic vibrations give the ions' part. Against measurements, r²SCAN's electronic permittivity was typically 5% off (HSE06's 2%), at worst 31% high or 66% low, and the top frequency 3%. Across 120 crystals, r²SCAN's static permittivity was typically 4% off below 20, and 21% above. Our DFT code gives the electrons' response and force constants. A repeat uses VASP. Our own scripts take slopes where runs give only forces or Berry phases, impose symmetry and sum rules, find the modes, and apply Gonze and Lee's formulas.", "caveats": ["Our PAW files hold the 4f electrons of Tb in the core, as those of a trivalent ion, so its 4f moments and levels are left out unless a method treats that shell by name."]}, "notes": ["Our DFT code calculated the response to a field and the vibrations at Γ by perturbation theory in PBE+D3, for the relaxed crystal."], "caution": "Some of these results are doubtful; see the notes after them.", "values": {"electronic_permittivity": 4.84, "static_permittivity": 46.5, "refractive_index": 2.2, "birefringence": 0.022, "lowest_optical_vibration_at_Γ_in_cm⁻¹": 18, "highest_vibration_at_Γ_without_the_longitudinal_shift_in_cm⁻¹": 775, "highest_vibration_at_Γ_with_the_longitudinal_shift_in_cm⁻¹": 775}, "structure": {"cell": {"a": 5.965, "c": 8.534}, "sites": [["Ba", "4d", 0, 0.5, 0.25], ["Tb", "2a", 0, 0, 0], ["Nb", "2b", 0, 0, 0.5], ["O", "4e", 0, 0, 0.2648], ["O", "8h", 0.2273, 0.3035, 0]], "relaxed_in": "PBE+D3", "starting_structure": "a measured one from the Crystallography Open Database"}, "notes_on_the_results": {"notes": ["Electronic permittivity ε∞, with the ions held: 4.81 in the plane of a and b and 4.90 along c, with a mean of 4.84. Well below the gap and above the vibrations, the mean gives a refractive index of 2.200, and the birefringence is 0.022, with the higher index for a field along c.", "Born charges in e, as means over directions: Ba +2.74, Tb +4.95, Nb +6.89, O1 −2.88 (principal values −4.78, −1.93 and −1.93), O2 −2.89 (principal values −4.73, −2.02 and −1.93).", "Static permittivity, with the ions free and the cell held: 49.0 in the plane of a and b and 41.5 along c, with a mean of 46.5. Of the 41.7 that the ions add to the mean, 14.0 comes from the vibration at 100 cm⁻¹ (kinetic energy 51% Ba and 33% O), 10.6 from that at 153 cm⁻¹ (50% Tb and 44% O) and 7.25 from that at 164 cm⁻¹ (53% O and 46% Tb). The polar vibrations' mean frequency, weighted by what each adds and taken over inverse squares, is 131 cm⁻¹.", "Optical vibrations at Γ, without the longitudinal shift, run from 18 to 775 cm⁻¹, and number 27. The lowest one's kinetic energy is 93% O, and the highest one's 100% O. With the field that a long polar wave brings, the polar vibrations reach 674 cm⁻¹ at most, so the highest frequency is still the 775 of one that isn't polar.", "The lowest frequency is too near zero to tell whether the crystal would distort, since for such a vibration a real one under 20 cm⁻¹ can't be told from an imaginary one."], "on_the_method": {"caveats": ["The lowest frequency is too near zero to tell whether the crystal would distort, since for such a vibration a real one under 20 cm⁻¹ can't be told from an imaginary one."]}}, "run_times": {"this_calculation": ["Our DFT code, PBE+D3 DFPT Γ-point phonons, permittivity and Born charges with their ground state (10 atoms, 4×4×4 k-mesh, 4×4×4 k-mesh for the field's response in a reduced basis, 288-point k-mesh for the sum of the electric susceptibility): 2.0 min on 4 vCPUs (AMD EPYC)."]}}